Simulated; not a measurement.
{"formula": "CsAgHfTe3", "space_group": "P2_1/m", "property": "point defect", "of": {"defect": "Sr on Ag's site"}, "method": {"name": "DD-RSH-CAM supercell at one k-point, with the atoms held where r²SCAN+rVV10 left them after a search in PBEsol, and corrected for its size", "program": "VASP 6.6.1, with our DFT code for the band gap and the permittivities, and pydefect 0.10.1 for the correction", "known_error": "Seventeen donors' levels were 0.19 eV from measured ones on average, but the six deeper than 0.1 eV were 0.4 off and the worst 1.7."}, "notes": ["Only the nearest neighbours are listed, so longer bonds may be left out.", "A shallow level's depth isn't the hybrid's own, since the model takes its mass and permittivity from the study in r²SCAN.", "The remaining notes are on the crystal's structure and ground state.", "r²SCAN+rVV10 puts Cu's and Ag's filled d levels too high, so such a compound's gap is typically 0.6 to 1.1 eV too narrow, and can close.", "With spin–orbit coupling a gap in r²SCAN+rVV10 is usually too narrow, so it needn't be nearer the real one than the gap without."], "caution": "Some of these results are doubtful; see the notes after them.", "values": {"host_band_gap_eV": 0.96, "stable_charges": [1, 0], "transition_levels": [{"charges": "+1/0", "above_valence_band_eV": 0.92, "below_conduction_band_eV": 0.05, "kind": "shallow donor"}]}, "structure": {"cell": {"a": 9.495, "b": 4.231, "c": 10.968, "beta": 113.51}, "sites": [["Cs", "2e", 0.2496, 0.25, 0.2774], ["Ag", "2e", 0.0723, 0.25, 0.6004], ["Hf", "2e", 0.6935, 0.25, 0.1632], ["Te", "2e", 0.1119, 0.25, 0.8663], ["Te", "2e", 0.5338, 0.25, 0.8705], ["Te", "2e", 0.7472, 0.25, 0.4348]], "relaxed_in": "r²SCAN+rVV10", "starting_structure": "a calculated one, made by putting other elements into a structure from the Materials Project or the Crystallography Open Database and relaxing it with the learned potential PET-OMat"}, "ground_state": {"method": "r²SCAN+rVV10", "program": "our DFT code", "energy_above_hull_meV_per_atom": 0, "magnetic_order": "none"}, "notes_on_the_results": {"notes": ["Those differ slightly, which adds to the error of any difference between the runs, and can by itself fail a check.", "Charges from +1 to −1 were calculated, in a supercell of 48 atoms whose images lie 11.3 Å apart. There, at one mean-value k-point, away from Γ, VASP relaxed ten defect structures with PBEsol, and then, with r²SCAN+rVV10, the best at each charge that the defect held. A relaxation stops, often at its first step in the second functional, once it is predicted to gain under 4 meV more in the first or 8 meV in the second, and that gain is counted. One that runs out of steps may have up to 50 meV left. The size correction (after Kumagai and Oba) uses a static permittivity of 8 to 24 by axis, from our DFT code's perturbation theory with r²SCAN. That functional gives this crystal a direct gap of only 0.49 eV, so the permittivity is a rough one, from a coarse k-mesh that avoids the points of high symmetry.", "VASP then ran DD-RSH-CAM on two of the defect's structures and on the perfect cell, with the atoms held. Those are the states that were stable in r²SCAN or might become so, and the hybrid hasn't tested any other charge. The valence-band top is the perfect cell's highest level, moved by r²SCAN's step from its k-point to the true top, and the gap of 1.0 eV is DD-RSH-CAM's by our DFT code. These values leave out spin–orbit coupling, which narrows the ground state's gap by 0.13 eV. DD-RSH-CAM's share of exact exchange falls from 100% at short range to 12% at long range, which is the inverse of the crystal's electronic permittivity, and is half way between at 0.4 Å. Where a band edge is made of d levels whose shell isn't full, DD-RSH-CAM's gap can be far too wide: by 1 to 3 eV in the monoxides from MnO to NiO (Liu et al., 2020, J. Phys.: Condens. Matter 32, 015502). In our tests it is 0.7 eV too wide in TiO₂, whose shell is empty, and in LiCoO₂, whose cobalt has no moment, it is 6.5 eV where HSE06 gives 4.2.", "As the Fermi level rises through the gap, the defect's charge goes from +1 to 0. (+1/0) is shallow: no deeper state of its electron was found, and a hydrogen-like model with a calculated band mass of 0.61 free-electron masses binds it by roughly 0.046 eV. No negative state was found to be stable in the gap.", "Counting from the valence-band top, the study from r²SCAN+rVV10's energies, in HSE06's gap of 0.8 eV, has (+1/0) shallow, about 0.046 eV from the conduction-band bottom by a hydrogen-like model.", "At a charge of +1, it has 4 Te at 3.04 Å, 2 Ag at 3.15 Å and 2 Hf at 3.69 Å, where Ag had 4 Te at 2.79 to 2.89 Å, 2 Ag at 2.97 Å and 2 Hf at 3.40 Å.", "At a charge of −1 the extra electrons spread widely from each of the search's usual starting structures that settled in PBEsol, whose conduction band lies too low. A DX centre isn't ruled out."]}, "run_times": {"this_property": ["Our DFT code, r²SCAN DFPT permittivity and Born charges with their ground state (12 atoms, 120 k-points, further k-points of its own for the field's response): 4.7 min on 16 vCPUs (Intel Xeon).", "Our DFT code, RPA@r²SCAN dielectric matrix at one q-point with its ground state (12 atoms, 2 k-points, 1,686 empty bands, 150 eV screening cutoff): 95 s on 16 vCPUs (Intel Xeon).", "Our DFT code, DD-RSH-CAM single point, 2 runs (12 atoms, 48 k-points): 2.7 to 3.1 min each on 32 vCPUs (Intel Xeon).", "Our DFT code, r²SCAN single point (12 atoms, 24 k-points): 13 s on 4 vCPUs (Intel Xeon).", "Our DFT code, r²SCAN single point (12 atoms, 120 k-points): 12 s on 16 vCPUs (Intel Xeon).", "Our DFT code, r²SCAN single point with band energies (12 atoms, 60 k-points, bands at 118 k-points): 37 s on 16 vCPUs (Intel Xeon).", "Our DFT code, r²SCAN single point with band energies, 2 runs (12 atoms): 26 s (48 k-points, bands at 4 k-points) and 41 s (60 k-points, bands at 21 k-points) on 4 vCPUs (Intel Xeon).", "Our DFT code, HSE06 single point, 2 runs (12 atoms, 48 k-points): 2.1 to 2.3 min each on 32 vCPUs (Intel Xeon).", "Our DFT code, r²SCAN DFPT permittivity and Born charges with their ground state (12 atoms, 30 k-points): 3.0 min on 16 vCPUs (AMD EPYC).", "Our DFT code, r²SCAN DFPT Γ-point phonons with their ground state (12 atoms, 30 k-points): 29 min on 16 vCPUs (Intel Xeon).", "pydefect, finite-size charge corrections, 10 runs: 2 to 3 s each on 4 vCPUs (Intel Xeon), summing to 21 s.", "Its runs, timed or not, include those on the perfect crystal, and the semilocal search for the defect's structures."]}}